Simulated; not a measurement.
{"formula": "Cu2MgAlSe4", "space_group": "I-42m", "property": "orbital make-up of the electronic states", "method": {"name": "r²SCAN, with Löwdin's projections of the states", "program": "our DFT code", "known_error": "In our tests on 61 crystals, our DFT code and VASP agreed within 0.05 eV on a centre and 1 point on a share nine times in ten, but another choice of orbitals often changes a share by 10 to 60% of itself, and typically moves a centre by 0.1 eV, or by 0.3 for an early metal's d and 0.7 for a metal's p."}, "notes": ["Our DFT code projects the states on free atoms' orbitals, made orthogonal by Löwdin's method, and our own script averages over energy, so counts and shares are approximate.", "A shell's centre is the mean energy of the middle 80% of its filled states, over all its element's atoms, and its marks are the means around their 10% and 90% points. Its count includes its share of the bonds, so a formally empty shell has one too.", "Energies are from the Fermi level, and states are counted down to −12 eV, or −17 for Al 3p and Se 4p. A shell may have gaps between its marks, so its centre is a mean and needn't be a level. Weight in a distant band can pull a mark far out, and the centre too.", "Densities of states are of both spins, and are converged to about 5%, except beside narrow peaks and in dips. Those at the Fermi level are averaged over about 0.1 eV, so beside a steep edge they take in its tail.", "The rest of the states lies in shells that aren't named, such as most elements' outer s, or in no orbital, as between the atoms. Most metals' empty p shells aren't projected on, so their neighbours' counts and shares take in part of that weight.", "These states are calculated without spin–orbit coupling, which would split Se 4p."], "caution": "The crystal's structure or ground state is in some doubt; see the notes after the results.", "structure": {"cell": {"a": 5.645, "c": 11.297}, "sites": [["Cu", "4d", 0, 0.5, 0.25], ["Mg", "2a", 0, 0, 0], ["Al", "2b", 0, 0, 0.5], ["Se", "8i", 0.2376, 0.2376, 0.3698]], "relaxed_in": "r²SCAN", "starting_structure": "a calculated one from the Alexandria database"}, "values": {"filled_shells": {"Cu 3d": {"electrons_per_atom": 9.7, "centre_eV": -1.88, "lower_mark_eV": -3.3, "upper_mark_eV": -0.6}, "Al 3p": {"electrons_per_atom": 1.7, "centre_eV": null, "lower_mark_eV": null, "upper_mark_eV": -1.6}, "Se 4p": {"electrons_per_atom": 4.9, "centre_eV": -2.99, "lower_mark_eV": -4.9, "upper_mark_eV": -0.6}}, "states_at_the_fermi_level_per_eV_per_atom": 0.66, "mean_states_per_eV_per_atom_in_ranges_from_the_fermi_level": {"−1.5 to 0 eV": 0.98, "−0.3 to 0 eV": 0.82, "0 to 0.3 eV": 0.39, "0 to 1.5 eV": 0.083}, "shares_at_the_fermi_level_percent": {"Se 4p": 55, "Cu 3d": 41, "Al 3p": 1, "the rest": 3}, "states_at_the_fermi_level_per_eV_per_atom_of_its_element": {"Cu 3d": 1.07, "Al 3p": 0.041, "Se 4p": 0.72}}, "ground_state": {"method": "r²SCAN", "program": "our DFT code", "energy_above_hull_meV_per_atom": 33, "magnetic_order": "ferromagnetic", "kind_of_order_is_decided_in_this_method": false}, "notes_on_the_results": {"notes": ["Part of Al 3p lies far down, among the s bands, which pull its lower mark down to −13.1 eV, and can pull its centre too, which comes out at −6.35 eV, so neither is given as a value.", "Within 1.5 eV of the Fermi level the density of states, per eV and atom and averaged over about 0.1 eV, is highest (1.49) at the lower end of that range. Within 1.5 eV of the Fermi level it is lowest (0.000) at +1.40 eV.", "The remaining notes are on the crystal's structure and ground state.", "The magnetic order is undecided, since the lowest states are too close to rank with confidence. DFT often gives a metal weak moments that the real one lacks, so this one's may not be real."]}, "run_times": {"this_property": ["Our DFT code, r²SCAN single point with density of states (8 atoms, 7×7×7 k-mesh, 13×13×13 k-mesh for the density of states, spin-polarised): 67 s on 16 vCPUs (AMD EPYC)."]}}